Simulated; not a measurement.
{"formula": "ZnSe", "space_group": "P6_3mc", "property": "surface energy and band edges", "of": {"face": "(1 0 -1 0)", "termination": "ZnSe, with ZnSe at 1.15 Å beneath it as cut"}, "method": {"name": "r²SCAN on a slab, with HSE06 for the band edges that are marked so", "program": "dft", "known_error": "In our tests on ten faces, ionisation energies were on average 0.4 eV off in HSE06 and 0.8 in r²SCAN, and up to 1.1 and 1.7 too low (MgO), and seven faces' affinities 0.3 and 0.4 eV off on average, and up to 0.9 and 1.2; the surface energy is untested."}, "notes": ["The cut breaks 7.6 Zn–Se (2.45 Å) bonds per nm², for the two new faces together.", "The slab is bare and stoichiometric. A learned potential (PET-OMat) chose its cut and starting positions, from which r²SCAN relaxed it, with its middle held. A reconstruction may have been missed.", "The remaining notes are on the crystal's structure and ground state.", "The gap in r²SCAN is typically 20 to 30% too narrow, by our tests."], "structure": {"cell": {"a": 4, "c": 6.57}, "sites": [["Zn", "2b", "1/3", "2/3", 0], ["Se", "2b", "1/3", "2/3", 0.374]], "relaxed_in": "r²SCAN", "starting_structure": "a measured one from the Crystallography Open Database", "slab": {"atoms": 24, "thickness_A": 20.8, "surface_cell": {"a": 4.0, "b": 6.57, "gamma": 90.0}}}, "values": {"surface_energy_J_per_m2": 0.38, "ionisation_energy_eV": 5.94, "electron_affinity_eV": 4.02, "ionisation_energy_hse06_eV": 6.29, "electron_affinity_hse06_eV": 3.83, "gap_at_face_eV": 1.92, "tensile_surface_stress_averaged_over_directions_N_per_m": 0.2, "outer_atoms_move_out_from_slab_middle_A": {"Zn": -0.57, "Se": 0.17}}, "measured": ["Measured on ZnSe (F-43m): electron affinity 4.09 eV (approximate value).", "Measured on ZnSe (F-43m): electron affinity 3.9 eV.", "Measured on ZnSe (phase not stated): ionisation energy 6.82 eV (photothreshold).", "Measured on ZnSe (F-43m): ionisation energy 6.76 eV.", "Measured on ZnSe (F-43m): ionisation energy 6.82 eV (vacuum-cleaved surface).", "Measured on ZnSe (F-43m): surface energy 0.6 J/m² ((110) face, fracture energy, fracture experiments)."], "ground_state": {"method": "r²SCAN", "program": "dft", "energy_above_hull_meV_per_atom": 0, "magnetic_order": "none"}, "run_times": {"this_property": ["The learned potential PET-OMat, first guess at the structure, which DFT may not use (4 atoms): 8 s on 4 vCPUs (Intel Xeon).", "The learned potential PET-OMat, screening and relaxations of candidate slabs, 3 runs (at most 128 atoms): from 30 s (1 face) to 2.8 min (12 faces) on 16 vCPUs (AMD EPYC), summing to 3.9 min.", "r²SCAN relaxation in a fixed cell, 5 runs (cell with vacuum): from 16 s (28 atoms, 9 k-points, 3 steps) to 38 s (48 atoms, 6 k-points, 4 steps) on 16 vCPUs (AMD EPYC), summing to 1.9 min.", "r²SCAN relaxation in a fixed cell (16 atoms, 12 k-points, cell with vacuum, 4 steps): 20 s on 4 vCPUs (AMD EPYC).", "r²SCAN single point, 10 runs: from 7 s (4 atoms, 144 k-points) to 61 s (32 atoms, 8 k-points, cell with vacuum) on 4 vCPUs (AMD EPYC), summing to 4.3 min.", "r²SCAN single point, 2 runs (cell with vacuum): 25 s (40 atoms, 12 k-points) and 37 s (48 atoms, 8 k-points) on 16 vCPUs (AMD EPYC).", "r²SCAN single point with band energies, 3 runs (cell with vacuum): from 37 s (24 atoms, 20 k-points, bands at 26 k-points) to 64 s (48 atoms, 8 k-points, bands at 14 k-points) on 16 vCPUs (AMD EPYC), summing to 2.5 min.", "r²SCAN single point with band energies, 2 runs (4 atoms, bands at 1 k-point): 4 s (100 k-points) and 5 s (144 k-points) on 4 vCPUs (AMD EPYC).", "HSE06 single point (4 atoms, 144 k-points): 10 s on 16 vCPUs (AMD EPYC).", "HSE06 single point, 3 runs (cell with vacuum): from 69 s (16 atoms, 6 k-points) to 13 min (32 atoms, 4 k-points) on 16 vCPUs (AMD EPYC), summing to 19 min.", "Together these used 7.9 vCPU-hours.", "These runs were for 3 cuts of its faces together."]}}